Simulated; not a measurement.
{"series": "Responses to fields and strains: HfO2 with 1 La on cation sites and 1 X on cation sites, in a cell of 32 formula units, stress-free", "what_changes": "the element X", "about": "These values are gathered from the members' own records, and the series may have further members that aren't given here. A pair of members is compared in the methods that have both. The methods disagree on it if two put it in opposite orders, each by more than any stated margin, and it's otherwise too close to tell if one is within that margin. Signs are counted likewise. A percentage is null where the mean size is within the margin. Agreement between methods doesn't show that they're right.", "quantities": [{"quantity": "the polar phase's mean static permittivity", "methods_and_checks": ["DFT, for one domain at 0 K, from structures that the learned potential PET-MAD proposed. Each functional has its own relaxations. Against measurements, the static permittivity of stress-free cells in r²SCAN+rVV10 had errors of −31 to +145% (8 values) in HfO2 and its alloys and −11 to +27% (6 values) in ZrO2 and its alloys."], "members": [{"member": "Nb", "r²SCAN+rVV10": 22.1, "r²SCAN": 22.9, "PBEsol": 23.5, "LDA": 22.2, "HSE06": 22.1}, {"member": "Ta", "r²SCAN+rVV10": 21.9, "r²SCAN": 22.7, "PBEsol": 23.2, "LDA": 21.9, "HSE06": 21.8}, {"member": "V", "r²SCAN+rVV10": 24.4, "r²SCAN": 24.9, "PBEsol": 26.3, "LDA": 26.1, "HSE06": 24.0}, {"member": "P", "r²SCAN+rVV10": 22.1, "r²SCAN": 22.9, "PBEsol": 23.5, "LDA": 22.3, "HSE06": 22.2}], "agreement": {"margin": 0.2, "all methods": {"on_each_member's_sign": {"agree": 4, "disagree": 0}, "on_each_pair's_order": {"agree": 3, "disagree": 0, "too_close_to_tell": 3}}, "r²SCAN against r²SCAN+rVV10": {"on_each_member's_sign": {"agree": 4, "disagree": 0}, "on_each_pair's_order": {"agree": 3, "disagree": 0, "too_close_to_tell": 3}, "mean_difference": 0.725, "mean_absolute_difference_as_percent_of_the_mean_size": 3.2, "mean_absolute_difference_in_changes_between_members_as_percent_of_their_mean_size": 12.0}, "PBEsol against r²SCAN+rVV10": {"on_each_member's_sign": {"agree": 4, "disagree": 0}, "on_each_pair's_order": {"agree": 3, "disagree": 0, "too_close_to_tell": 3}, "mean_difference": 1.5, "mean_absolute_difference_as_percent_of_the_mean_size": 6.6, "mean_absolute_difference_in_changes_between_members_as_percent_of_their_mean_size": 24.0}, "LDA against r²SCAN+rVV10": {"on_each_member's_sign": {"agree": 4, "disagree": 0}, "on_each_pair's_order": {"agree": 3, "disagree": 0, "too_close_to_tell": 3}, "mean_difference": 0.5, "mean_absolute_difference_as_percent_of_the_mean_size": 2.2, "mean_absolute_difference_in_changes_between_members_as_percent_of_their_mean_size": 69.3}, "HSE06 against r²SCAN+rVV10": {"on_each_member's_sign": {"agree": 4, "disagree": 0}, "on_each_pair's_order": {"agree": 3, "disagree": 0, "too_close_to_tell": 3}, "mean_difference": -0.1, "mean_absolute_difference_as_percent_of_the_mean_size": 0.7, "mean_absolute_difference_in_changes_between_members_as_percent_of_their_mean_size": 21.3}}}, {"quantity": "the polar phase's e33, in C/m²", "methods_and_checks": ["DFT, for one domain at 0 K, from structures that the learned potential PET-MAD proposed. Each functional has its own relaxations. Signs are for an axis along the polarisation, as counted from the fluorite structure. This quantity wasn't checked against measurements in HfO2 or ZrO2."], "members": [{"member": "Nb", "r²SCAN+rVV10": -1.51, "r²SCAN": -1.39, "PBEsol": -1.43, "LDA": -1.57, "HSE06": -1.41}, {"member": "Ta", "r²SCAN+rVV10": -1.51, "r²SCAN": -1.39, "PBEsol": -1.43, "LDA": -1.58, "HSE06": -1.4}, {"member": "V", "r²SCAN+rVV10": -1.78, "r²SCAN": -1.64, "PBEsol": -1.73, "LDA": -2.38, "HSE06": -1.61}, {"member": "P", "r²SCAN+rVV10": -1.23, "r²SCAN": -1.16, "PBEsol": -1.15, "LDA": -1.31, "HSE06": -1.19}], "agreement": {"margin": 0.015, "all methods": {"on_each_member's_sign": {"agree": 4, "disagree": 0}, "on_each_pair's_order": {"agree": 5, "disagree": 0, "too_close_to_tell": 1}}, "r²SCAN against r²SCAN+rVV10": {"on_each_member's_sign": {"agree": 4, "disagree": 0}, "on_each_pair's_order": {"agree": 5, "disagree": 0, "too_close_to_tell": 1}, "mean_difference": 0.113, "mean_absolute_difference_as_percent_of_the_mean_size": 7.5, "mean_absolute_difference_in_changes_between_members_as_percent_of_their_mean_size": 12.7}, "PBEsol against r²SCAN+rVV10": {"on_each_member's_sign": {"agree": 4, "disagree": 0}, "on_each_pair's_order": {"agree": 5, "disagree": 0, "too_close_to_tell": 1}, "mean_difference": 0.0725, "mean_absolute_difference_as_percent_of_the_mean_size": 4.8, "mean_absolute_difference_in_changes_between_members_as_percent_of_their_mean_size": 5.5}, "LDA against r²SCAN+rVV10": {"on_each_member's_sign": {"agree": 4, "disagree": 0}, "on_each_pair's_order": {"agree": 5, "disagree": 0, "too_close_to_tell": 1}, "mean_difference": -0.203, "mean_absolute_difference_as_percent_of_the_mean_size": 13.4, "mean_absolute_difference_in_changes_between_members_as_percent_of_their_mean_size": 98.8}, "HSE06 against r²SCAN+rVV10": {"on_each_member's_sign": {"agree": 4, "disagree": 0}, "on_each_pair's_order": {"agree": 5, "disagree": 0, "too_close_to_tell": 1}, "mean_difference": 0.105, "mean_absolute_difference_as_percent_of_the_mean_size": 7.0, "mean_absolute_difference_in_changes_between_members_as_percent_of_their_mean_size": 24.2}}}, {"quantity": "the polar phase's d33 with its plane clamped, in pm/V", "methods_and_checks": ["DFT, for one domain at 0 K, from structures that the learned potential PET-MAD proposed. Each functional has its own relaxations. Signs are for an axis along the polarisation, as counted from the fluorite structure. This quantity wasn't checked against measurements in HfO2 or ZrO2."], "members": [{"member": "Nb", "r²SCAN+rVV10": -3.9, "r²SCAN": -3.56, "PBEsol": -3.85, "LDA": -4.11, "HSE06": -3.55}, {"member": "Ta", "r²SCAN+rVV10": -3.89, "r²SCAN": -3.54, "PBEsol": -3.84, "LDA": -4.1, "HSE06": -3.52}, {"member": "V", "r²SCAN+rVV10": -4.71, "r²SCAN": -4.34, "PBEsol": -4.76, "LDA": -7.07, "HSE06": -4.23}, {"member": "P", "r²SCAN+rVV10": -3.36, "r²SCAN": -3.19, "PBEsol": -3.27, "LDA": -3.56, "HSE06": -3.27}], "agreement": {"margin": 0.05, "all methods": {"on_each_member's_sign": {"agree": 4, "disagree": 0}, "on_each_pair's_order": {"agree": 5, "disagree": 0, "too_close_to_tell": 1}}, "r²SCAN against r²SCAN+rVV10": {"on_each_member's_sign": {"agree": 4, "disagree": 0}, "on_each_pair's_order": {"agree": 5, "disagree": 0, "too_close_to_tell": 1}, "mean_difference": 0.307, "mean_absolute_difference_as_percent_of_the_mean_size": 7.8, "mean_absolute_difference_in_changes_between_members_as_percent_of_their_mean_size": 15.0}, "PBEsol against r²SCAN+rVV10": {"on_each_member's_sign": {"agree": 4, "disagree": 0}, "on_each_pair's_order": {"agree": 5, "disagree": 0, "too_close_to_tell": 1}, "mean_difference": 0.035, "mean_absolute_difference_as_percent_of_the_mean_size": 1.5, "mean_absolute_difference_in_changes_between_members_as_percent_of_their_mean_size": 10.3}, "LDA against r²SCAN+rVV10": {"on_each_member's_sign": {"agree": 4, "disagree": 0}, "on_each_pair's_order": {"agree": 5, "disagree": 0, "too_close_to_tell": 1}, "mean_difference": -0.745, "mean_absolute_difference_as_percent_of_the_mean_size": 18.8, "mean_absolute_difference_in_changes_between_members_as_percent_of_their_mean_size": 159.6}, "HSE06 against r²SCAN+rVV10": {"on_each_member's_sign": {"agree": 4, "disagree": 0}, "on_each_pair's_order": {"agree": 5, "disagree": 0, "too_close_to_tell": 1}, "mean_difference": 0.322, "mean_absolute_difference_as_percent_of_the_mean_size": 8.1, "mean_absolute_difference_in_changes_between_members_as_percent_of_their_mean_size": 29.3}}}, {"quantity": "the tetragonal phase's mean static permittivity", "methods_and_checks": ["DFT, for one domain at 0 K, from structures that the learned potential PET-MAD proposed. Each functional has its own relaxations. Against measurements, the static permittivity of stress-free cells in r²SCAN+rVV10 had errors of −31 to +145% (8 values) in HfO2 and its alloys and −11 to +27% (6 values) in ZrO2 and its alloys."], "members": [{"member": "Nb", "note": "In every method the tetragonal cell has distorted with the cell's own period, and only 33 to 47% of the Hf and Zr that could have eight bonds keep them. That can halve its permittivity.", "r²SCAN+rVV10": 31.1, "r²SCAN": 30.9, "PBEsol": 30.8, "LDA": 30.3, "HSE06": 28.3}, {"member": "Ta", "note": "In every method the tetragonal cell has distorted with the cell's own period, and only 43 to 53% of the Hf and Zr that could have eight bonds keep them. That can halve its permittivity.", "r²SCAN+rVV10": 44.6, "r²SCAN": 60.9, "PBEsol": 48.9, "LDA": 32.9, "HSE06": 48.5}, {"member": "V", "note": "In every method the tetragonal cell has distorted with the cell's own period, and only 37 to 50% of the Hf and Zr that could have eight bonds keep them. That can halve its permittivity. The tetragonal phase's ions don't respond linearly to fields of ±1 MV/cm in r²SCAN+rVV10, so its linear values may hold only for much smaller ones.", "r²SCAN+rVV10": 35.1, "r²SCAN": 34.2, "PBEsol": 36.0, "LDA": 35.4, "HSE06": 31.9}, {"member": "P", "note": "In every method the tetragonal cell has distorted with the cell's own period, and only 53 to 70% of the Hf and Zr that could have eight bonds keep them. That can halve its permittivity. The tetragonal phase's ions don't respond linearly to fields of ±1 MV/cm in r²SCAN+rVV10, so its linear values may hold only for much smaller ones.", "r²SCAN+rVV10": 40.8, "r²SCAN": 43.9, "PBEsol": 40.5, "LDA": 41.8, "HSE06": 37.9}], "agreement": {"margin": 0.4, "all methods": {"on_each_member's_sign": {"agree": 4, "disagree": 0}, "on_each_pair's_order": {"agree": 4, "disagree": 2}}, "r²SCAN against r²SCAN+rVV10": {"on_each_member's_sign": {"agree": 4, "disagree": 0}, "on_each_pair's_order": {"agree": 6, "disagree": 0}, "mean_difference": 4.57, "mean_absolute_difference_as_percent_of_the_mean_size": 13.5, "mean_absolute_difference_in_changes_between_members_as_percent_of_their_mean_size": 118.8}, "PBEsol against r²SCAN+rVV10": {"on_each_member's_sign": {"agree": 4, "disagree": 0}, "on_each_pair's_order": {"agree": 6, "disagree": 0}, "mean_difference": 1.15, "mean_absolute_difference_as_percent_of_the_mean_size": 3.8, "mean_absolute_difference_in_changes_between_members_as_percent_of_their_mean_size": 32.5}, "LDA against r²SCAN+rVV10": {"on_each_member's_sign": {"agree": 4, "disagree": 0}, "on_each_pair's_order": {"agree": 4, "disagree": 2}, "mean_difference": -2.8, "mean_absolute_difference_as_percent_of_the_mean_size": 9.1, "mean_absolute_difference_in_changes_between_members_as_percent_of_their_mean_size": 84.8}, "HSE06 against r²SCAN+rVV10": {"on_each_member's_sign": {"agree": 4, "disagree": 0}, "on_each_pair's_order": {"agree": 6, "disagree": 0}, "mean_difference": -1.25, "mean_absolute_difference_as_percent_of_the_mean_size": 8.4, "mean_absolute_difference_in_changes_between_members_as_percent_of_their_mean_size": 46.3}}}, {"quantity": "the monoclinic phase's mean static permittivity", "methods_and_checks": ["DFT, for one domain at 0 K, from structures that the learned potential PET-MAD proposed. Each functional has its own relaxations. Against measurements, the static permittivity of stress-free cells in r²SCAN+rVV10 had errors of −31 to +145% (8 values) in HfO2 and its alloys and −11 to +27% (6 values) in ZrO2 and its alloys."], "members": [{"member": "Nb", "r²SCAN+rVV10": 18.2, "r²SCAN": 18.6, "PBEsol": 19.1, "LDA": 18.3, "HSE06": 17.9}, {"member": "Ta", "r²SCAN+rVV10": 18.0, "r²SCAN": 18.4, "PBEsol": 18.9, "LDA": 18.1, "HSE06": 17.7}, {"member": "V", "r²SCAN+rVV10": 19.7, "r²SCAN": 20.0, "PBEsol": 20.5, "LDA": 19.2, "HSE06": 19.3}, {"member": "P", "r²SCAN+rVV10": 18.0, "r²SCAN": 18.4, "PBEsol": 18.6, "LDA": 17.6, "HSE06": 17.7}], "agreement": {"margin": 0.2, "all methods": {"on_each_member's_sign": {"agree": 4, "disagree": 0}, "on_each_pair's_order": {"agree": 3, "disagree": 0, "too_close_to_tell": 3}}, "r²SCAN against r²SCAN+rVV10": {"on_each_member's_sign": {"agree": 4, "disagree": 0}, "on_each_pair's_order": {"agree": 3, "disagree": 0, "too_close_to_tell": 3}, "mean_difference": 0.375, "mean_absolute_difference_as_percent_of_the_mean_size": 2.0, "mean_absolute_difference_in_changes_between_members_as_percent_of_their_mean_size": 5.7}, "PBEsol against r²SCAN+rVV10": {"on_each_member's_sign": {"agree": 4, "disagree": 0}, "on_each_pair's_order": {"agree": 3, "disagree": 0, "too_close_to_tell": 3}, "mean_difference": 0.8, "mean_absolute_difference_as_percent_of_the_mean_size": 4.3, "mean_absolute_difference_in_changes_between_members_as_percent_of_their_mean_size": 18.9}, "LDA against r²SCAN+rVV10": {"on_each_member's_sign": {"agree": 4, "disagree": 0}, "on_each_pair's_order": {"agree": 3, "disagree": 0, "too_close_to_tell": 3}, "mean_difference": -0.175, "mean_absolute_difference_as_percent_of_the_mean_size": 1.5, "mean_absolute_difference_in_changes_between_members_as_percent_of_their_mean_size": 43.4}, "HSE06 against r²SCAN+rVV10": {"on_each_member's_sign": {"agree": 4, "disagree": 0}, "on_each_pair's_order": {"agree": 3, "disagree": 0, "too_close_to_tell": 3}, "mean_difference": -0.325, "mean_absolute_difference_as_percent_of_the_mean_size": 1.8, "mean_absolute_difference_in_changes_between_members_as_percent_of_their_mean_size": 5.7}}}]}